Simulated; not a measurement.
{"formula": "Sc4B3C4", "space_group": "Cmmm", "property": "relaxed structure and formation energy", "method": {"name": "r²SCAN", "program": "dft", "known_error": "On alloys and other crystals with few anions or none in our tests, it missed measured formation enthalpies by 0.05 eV per atom and volumes by 1.5% on average. Its competing phases and elements may have used any of our builds. Put on one zero, their energies agreed within 0.13 meV per atom in nine of ten, but about one magnetic run in fifty ended in another state."}, "notes": ["The hull is built from a list of measured and predicted phases of these elements, in the same method. Most of those were relaxed by a learned potential and then loosely by DFT, which in a few left the potential's cell as it was.", "In our tests the cohesive energies of 22 transition metals missed by 0.4 eV per atom on average, and a compound carries its elements' errors in proportion.", "The states at the Fermi level are averaged over about 0.1 eV.", "A label such as Sc1 counts that element's sites, in the structure's order.", "The formation energy is relative to hcp Sc (ferromagnetic in r²SCAN, unlike the real metal; the moments lower that metal by about 40 meV per Sc atom), α-rhombohedral B and graphite."], "caution": "Some of these results are doubtful; see the notes after them.", "values": {"formation_energy_eV_per_atom": -0.68, "energy_above_hull_meV_per_atom": 24, "cohesive_energy_eV_per_atom": 6.6, "band_gap_eV": 0.0, "states_at_fermi_level_per_eV_per_atom": 0.25, "unenhanced_sommerfeld_coefficient_mJ_per_K2_per_mol_of_atoms": 0.58, "density_g_per_cm3": 3.48, "volume_Å3_per_atom": 11.28, "magnetic_order": "none", "dimensions_of_bonding": 3, "is_polar": false, "nearest_neighbours_Å": {"B–C": 1.46, "Sc–C": 2.11}, "neighbours": {"Sc1": "5 C (4 at 2.33 and 1 at 2.51 Å), 6 B (4 at 2.67 and 2 at 2.78 Å) and 8 Sc (2 at 3.25, 4 at 3.26 and 2 at 3.32 Å)", "Sc2": "5 C (1 at 2.11 and 4 at 2.34 Å), 4 B at 2.86 Å and 9 Sc at 3.25 to 3.34 Å", "B1": "2 C at 1.46 Å (180° apart)", "B2": "1 C at 1.49 Å, 2 B at 1.87 Å and 6 Sc (4 at 2.67 and 2 at 2.78 Å)", "C1": "1 B at 1.46 Å and 5 Sc (4 at 2.34 and 1 at 2.51 Å)", "C2": "1 B at 1.49 Å and 5 Sc (1 at 2.11 and 4 at 2.33 Å)"}, "lowest_mixture_of_other_formulas": [{"formula": "Sc2BC2", "space_group": "I4/mmm", "share_of_atoms": 0.682, "formation_energy_eV_per_atom": -0.705, "structure_is_from": "the Materials Project"}, {"formula": "Sc2B3C", "space_group": "Fmmm", "share_of_atoms": 0.273, "formation_energy_eV_per_atom": -0.821, "structure_is_from": "our own calculations"}, {"formula": "C", "share_of_atoms": 0.045}], "energy_above_that_mixture_meV_per_atom": 24}, "structure": {"cell": {"a": 3.254, "b": 22.945, "c": 3.323}, "sites": [["Sc", "4i", 0, 0.1727, 0], ["Sc", "4j", 0, 0.4271, 0.5], ["B", "2a", 0, 0, 0], ["B", "4j", 0, 0.27, 0.5], ["C", "4i", 0, 0.0635, 0], ["C", "4j", 0, 0.335, 0.5]], "relaxed_in": "r²SCAN", "before_relaxation": {"source": "a guess, made by putting other elements into another crystal's structure, and relaxing or resizing it with learned potentials", "space_group": "P-1", "cell": {"a": 3.253, "b": 3.322, "c": 11.48, "alpha": 92.22, "beta": 96.34, "gamma": 90.11}, "sites": [["Sc", "2i", 0.1886, 0.9841, 0.3466], ["Sc", "2i", 0.396, 0.5362, 0.8548], ["B", "1a", 0, 0, 0], ["B", "2i", 0.2655, 0.5031, 0.5389], ["C", "2i", 0.0986, 0.9586, 0.1252], ["C", "2i", 0.3187, 0.5171, 0.6705]]}}, "notes_on_the_results": {"notes": ["DFT reaches this structure both by itself and after a learned potential has taken the relaxation's first steps. No distortion of lower symmetry was looked for, except any that an order of spins or orbitals brings, so the crystal may be unstable against one.", "The crystal's relaxation began in space group P-1 with 11 atoms in the primitive cell, and ended within 0.03 Å of the higher symmetry of space group Cmmm.", "Through its 5 C, each Sc shares edges with 8 Sc, and corners with 4 Sc (Sc–C–Sc 169 to 171°). That count leaves out B.", "Another structure of this formula, one built by analogy with a form of Lu₄B₃C₄, in space group P-1, is level with the crystal, and has nearly the same volume.", "No lower state came from starting with parallel spins."]}, "run_times": {"relaxation_and_ground_state": ["The learned potential PET-MAD, first guess at the structure, which DFT may not use (11 atoms): 19 s on 4 vCPUs (AMD EPYC).", "r²SCAN single point, 2 runs (11 atoms, 80 k-points, spin-polarised): 14 to 15 s each on 4 vCPUs (AMD EPYC).", "r²SCAN single point, 3 runs (11 atoms, 288 k-points, light settings): from 6 s to 11 s (spin-polarised) on 16 vCPUs (AMD EPYC), summing to 26 s.", "r²SCAN relaxation, 4 runs (11 atoms): from 9 s (112 k-points, 5 steps) to 23 s (720 k-points, 5 steps) on 16 vCPUs (AMD EPYC), summing to 71 s.", "r²SCAN single point with band energies (11 atoms, 360 k-points, bands at 874 k-points): 14 s on 16 vCPUs (AMD EPYC).", "Together these used 33 vCPU-minutes."]}}